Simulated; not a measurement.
{"formula": "Na2DyBiSe4", "space_group": "P2/m", "property": "band gap", "method": {"name": "HSE06, without phonons or spin–orbit coupling, but for the values that name the coupling", "program": "Our DFT code (and our DFT code for the ground state's spin–orbit coupling)", "known_error": "In our tests on 56 compounds of Tl, Pb or Bi, HSE06 without spin–orbit coupling missed the measured gap by 0.5 eV on average, and was usually too wide."}, "notes": ["Real 4f levels can lie within the gap, and absorb light below it.", "In our tests on 16 gaps under 4 eV, HSE06 with the coupling was 0.2 eV narrower than measured on average, and it can be 1 eV narrower in an ionic crystal.", "Coordinates of k are in the reciprocal axes of the conventional cell.", "The remaining notes are on the crystal's structure and ground state.", "Dy is calculated as trivalent, with its 4f electrons held in the core, so their moment and levels are left out. Its PAW file is pslibrary's, regenerated with an added f projector that was set by agreement with VASP."], "values": {"band_gap_eV": 2.29, "gap_type": "indirect", "valence_top_at": "zone-boundary point k = (0, 0.5, 0)", "conduction_bottom_at": "zone-boundary point k = (0, 0, 0.5)", "least_direct_gap_eV": 2.47, "least_direct_gap_at": "zone-boundary point k = (0.5, 0, 0)", "band_gap_with_spin_orbit_eV": 1.83, "least_direct_gap_with_spin_orbit_eV": 1.97}, "structure": {"cell": {"a": 7.207, "b": 4.139, "c": 7.302, "beta": 109.07}, "sites": [["Na", "1a", 0, 0, 0], ["Na", "1e", 0.5, 0.5, 0], ["Dy", "1f", 0, 0.5, 0.5], ["Bi", "1g", 0.5, 0, 0.5], ["Se", "2m", 0.2389, 0, 0.7341], ["Se", "2n", 0.2468, 0.5, 0.2607]], "relaxed_in": "r²SCAN+rVV10", "starting_structure": "a calculated one from the Alexandria database"}, "ground_state": {"method": "r²SCAN+rVV10", "program": "Our DFT code, and our DFT code for spin–orbit coupling", "energy_above_hull_meV_per_atom": 4, "band_gap_eV": 2.05, "band_gap_with_spin_orbit_eV": 1.58, "magnetic_order_without_4f_moments": "none"}, "notes_on_the_results": {"notes": ["The gap with spin–orbit coupling is HSE06's, less the 0.46 eV that the coupling takes from the gap in r²SCAN+rVV10 on this structure. That is only an estimate. The least direct gap with it is estimated in the same way. HSE06 itself wasn't run with the coupling, which the build that ran it can't add with 4f electrons in the core.", "The remaining notes are on the crystal's structure and ground state.", "The earlier builds can't add it with PAW files that hold 4f electrons in the core. The two runs' gaps are 1.58 eV with the coupling and 2.05 eV without it, and the gap that is given adds that change to the ground state's own."]}, "run_times": {"this_property": ["Our DFT code, HSE06 single point with band energies (8 atoms, 48 k-points, bands at 6 k-points): 94 s on 16 vCPUs (Intel Xeon)."]}}